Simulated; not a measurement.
{"formula": "CaMnPdGe2", "space_group": "I-4m2", "property": "relaxed structure and formation energy", "method": {"name": "r²SCAN", "program": "dft", "known_error": "On magnetic metals in our tests, it missed measured formation enthalpies by 0.08 eV per atom and volumes by 2% on average. Its competing phases and elements may have used any of our builds. Put on one zero, their energies agreed within 0.13 meV per atom in nine of ten, but about one magnetic run in fifty ended in another state."}, "notes": ["A learned potential took the relaxation's first steps, and DFT finished it. No distortion of lower symmetry was looked for, except any that an order of spins or orbitals brings, so the crystal may be unstable against one.", "The hull is built from a list of measured and predicted phases of these elements, in the same method. Most of those were relaxed by a learned potential and then loosely by DFT, which in a few left the potential's cell as it was.", "In our tests the cohesive energies of 22 transition metals missed by 0.4 eV per atom on average, and a compound carries its elements' errors in proportion.", "The states at the Fermi level are averaged over about 0.1 eV.", "Our list of phases has no other structure of this formula, so none was compared.", "r²SCAN can give a metal moments that are too large, or that the real one lacks, and can choose the wrong order."], "caution": "Some of these results are doubtful; see the notes after them.", "values": {"formation_energy_eV_per_atom": -0.636, "energy_above_hull_meV_per_atom": 0, "cohesive_energy_eV_per_atom": 4.07, "band_gap_eV": 0.0, "states_at_fermi_level_per_eV_per_atom": 0.3, "unenhanced_sommerfeld_coefficient_mJ_per_K2_per_mol_of_atoms": 0.7, "density_g_per_cm3": 6.2, "volume_Å3_per_atom": 18.57, "magnetic_order": "antiferromagnetic", "kind_of_order_is_decided_in_this_method": true, "net_moment_μB_per_formula_unit": 0.0, "dimensions_of_bonding": 3, "is_polar": false, "nearest_neighbours_Å": {"Ge–Ge": 2.49, "Mn–Ge": 2.54, "Pd–Ge": 2.54, "Ca–Ge": 3.18}, "neighbours": {"Ca": "8 Ge at 3.18 Å, 4 Mn at 3.41 Å and 4 Pd at 3.41 Å", "Mn": "4 Ge at 2.54 Å, 4 Pd at 2.93 Å and 4 Ca at 3.41 Å", "Pd": "4 Ge at 2.54 Å, 4 Mn at 2.93 Å and 4 Ca at 3.41 Å", "Ge": "1 Ge at 2.49 Å, 2 Mn at 2.54 Å, 2 Pd at 2.54 Å and 4 Ca at 3.18 Å"}, "lowest_mixture_of_other_formulas": [{"formula": "CaMn2Ge2", "space_group": "I4/mmm", "share_of_atoms": 0.5, "formation_energy_eV_per_atom": -0.516, "structure_is_from": "the Materials Project"}, {"formula": "CaPd2Ge2", "space_group": "I4/mmm", "share_of_atoms": 0.5, "formation_energy_eV_per_atom": -0.729, "structure_is_from": "the Materials Project"}], "energy_above_that_mixture_meV_per_atom": -14}, "structure": {"cell": {"a": 4.137, "c": 10.854}, "sites": [["Ca", "2a", 0, 0, 0], ["Mn", "2c", 0, 0.5, 0.25], ["Pd", "2d", 0, 0.5, 0.75], ["Ge", "4e", 0, 0, 0.3855]], "relaxed_in": "r²SCAN", "before_relaxation": {"source": "a calculated one from the Alexandria database", "space_group": "I-4m2", "cell": {"a": 4.22, "c": 10.57}, "sites": [["Ca", "2a", 0, 0, 0], ["Mn", "2c", 0, 0.5, 0.25], ["Pd", "2d", 0, 0.5, 0.75], ["Ge", "4e", 0, 0, 0.3789]]}}, "notes_on_the_results": {"notes": ["The formation energy is relative to fcc Ca, antiferromagnetic δ-Mn (lower in r²SCAN than its usual form), fcc Pd (ferromagnetic in r²SCAN, unlike the real metal; the moments lower that metal by about 10 meV per Pd atom) and diamond Ge.", "The relaxed crystal is itself among the listed phases, one from Alexandria.", "In its magnetic order, a distortion strains the crystal by up to 0.4%, which is averaged out in the structure that is given.", "Its electrons could fill whole bands, but these overlap the next by at least 1.19 eV."]}, "run_times": {"relaxation_and_ground_state": ["The learned potential PET-OMat, first guess at the structure, which DFT may not use (5 atoms): 10 s on 4 vCPUs (Intel Xeon).", "r²SCAN single point, 7 runs (spin-polarised): from 7 s (5 atoms, 128 k-points) to 26 s (10 atoms, 200 k-points, light settings) on 4 vCPUs (AMD EPYC), summing to 1.9 min.", "r²SCAN single point, 3 runs (10 atoms, spin-polarised): from 15 s (288 k-points, light settings) to 40 s (480 k-points) on 16 vCPUs (AMD EPYC), summing to 71 s.", "r²SCAN relaxation (5 atoms, 400 k-points, spin-polarised, 5 steps): 21 s on 4 vCPUs (AMD EPYC).", "r²SCAN relaxation, 2 runs (spin-polarised): 18 s (5 atoms, 972 k-points, 5 steps) and 27 s (10 atoms, 240 k-points, 6 steps) on 16 vCPUs (AMD EPYC).", "r²SCAN single point with band energies (10 atoms, 480 k-points, bands at 314 k-points, spin-polarised): 67 s on 16 vCPUs (AMD EPYC).", "Together these used 58 vCPU-minutes."]}}